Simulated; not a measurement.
{"formula": "AgPdPtF6", "space_group": "P4_2nm", "property": "orbital make-up of the electronic states", "method": {"name": "r²SCAN, with Löwdin's projections of the states", "program": "our DFT code", "known_error": "In our tests on 61 crystals, our DFT code and VASP agreed within 0.05 eV on a centre and 1 point on a share nine times in ten, but another choice of orbitals often changes a share by 10 to 60% of itself, and typically moves a centre by 0.1 eV, or by 0.3 for an early metal's d and 0.7 for a metal's p."}, "notes": ["Our DFT code projects the states on free atoms' orbitals, made orthogonal by Löwdin's method, and our own script averages over energy, so counts and shares are approximate.", "A shell's centre is the mean energy of the middle 80% of its filled states, over all its element's atoms, and its marks are the means around their 10% and 90% points. Its count includes its share of the bonds, so a formally empty shell has one too.", "What a shell has below the lowest energy that is counted, as in the 2s bands of N, O and F, is left out, so its count can be short.", "Energies are from the valence-band top, and states are counted down to −12 eV. A shell may have gaps between its marks, so its centre is a mean and needn't be a level. Weight in a distant band can pull a mark far out, and the centre too.", "The shares of the highest filled and the lowest empty state are means over any states that are degenerate with them. Those within 0.3 eV can differ, since a flatter band nearby can outweigh that state.", "The rest of the states lies in shells that aren't named, such as most elements' outer s, or in no orbital, as between the atoms. Most metals' empty p shells aren't projected on, so their neighbours' counts and shares take in part of that weight.", "These states are calculated without spin–orbit coupling, which would split Pt 5d.", "The remaining notes are on the crystal's structure and ground state.", "r²SCAN can choose the wrong magnetic order, or give one to a crystal that really has none."], "caution": "The crystal's structure or ground state is in some doubt; see the notes after the results.", "values": {"filled_shells": {"Ag 4d": {"electrons_per_atom": 9.9, "centre_eV": -2.11, "lower_mark_eV": -3.7, "upper_mark_eV": -1.4}, "Pd 4d": {"electrons_per_atom": 8.8, "centre_eV": -1.57, "lower_mark_eV": -4.2, "upper_mark_eV": -0.7}, "Pt 5d": {"electrons_per_atom": 7.6, "centre_eV": -4.61, "lower_mark_eV": -8.3, "upper_mark_eV": -1.9}, "F 2p": {"electrons_per_atom": 5.6, "centre_eV": -5.88, "lower_mark_eV": -7.9, "upper_mark_eV": -3.4}}, "shares_within_0.3_eV_of_the_valence_band_top_percent": {"Pd 4d": 67, "Pt 5d": 14, "F 2p": 12, "Ag 4d": 2, "the rest": 5}, "shares_within_0.3_eV_of_the_conduction_band_bottom_percent": {"Pd 4d": 45, "Pt 5d": 28, "F 2p": 20, "Ag 4d": 2, "the rest": 5}, "shares_of_the_highest_filled_state_percent": {"Pd 4d": 71, "F 2p": 14, "Pt 5d": 11, "Ag 4d": 1, "the rest": 3}, "shares_of_the_lowest_empty_state_percent": {"Pd 4d": 45, "Pt 5d": 30, "F 2p": 17, "Ag 4d": 1, "the rest": 6}, "other_spins_edge_below_the_valence_band_top_eV": 0.98, "other_spins_edge_above_the_conduction_band_bottom_eV": 0.5, "top_and_bottom_have_opposite_spins": false}, "structure": {"cell": {"a": 5.021, "c": 10.644}, "sites": [["Ag", "2a", 0, 0, 0], ["Pd", "2a", 0, 0, 0.3272], ["Pt", "2a", 0, 0, 0.6682], ["F", "4c", 0.1746, 0.1746, 0.5231], ["F", "4c", 0.1875, 0.1875, 0.8102], ["F", "4c", 0.2224, 0.2224, 0.1702]], "relaxed_in": "r²SCAN", "starting_structure": "a calculated one from the Alexandria database"}, "ground_state": {"method": "r²SCAN", "program": "our DFT code", "energy_above_hull_meV_per_atom": 111, "magnetic_order": "ferromagnetic"}, "notes_on_the_results": {"notes": ["The remaining notes are on the crystal's structure and ground state.", "Without a U, the gap in r²SCAN of a compound with moments on an open d shell can be several times too narrow."]}, "run_times": {"this_property": ["Our DFT code, r²SCAN single point with density of states (18 atoms, 108 k-points, 726-point k-mesh for the density of states, spin-polarised): 71 s on 16 vCPUs (AMD EPYC)."]}}